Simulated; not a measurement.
{"formula": "Mg2Pt3Zn", "space_group": "P-3m1", "property": "plasma frequency and Fermi velocity", "method": {"name": "r²SCAN", "program": "The DFT code and BoltzTraP2 26.3.1", "known_error": "In our tests on 28 metals, its plasma frequencies missed the measured ones by 13% in the median and were mostly too high, most of all in the magnets Fe and FeSn, at 1.7 and 2.6 times the measured."}, "notes": ["BoltzTraP2 interpolated the bands from 4446 irreducible k-points. The sums over the Fermi surface are at 300 K, without spin–orbit coupling. The plasma frequency is Drude's, unscreened. All electrons are taken to have one mean free path λ, which isn't calculated. Correlations that make electrons heavier are left out."], "caution": "The crystal's structure or ground state is in some doubt; see the notes after the results.", "structure": {"cell": {"a": 4.391, "c": 5.36}, "sites": [["Mg", "2d", "1/3", "2/3", 0.1669], ["Pt", "1a", 0, 0, 0], ["Pt", "2d", "1/3", "2/3", 0.6621], ["Zn", "1b", 0, 0, 0.5]], "relaxed_in": "r²SCAN", "starting_structure": "a calculated one from the Alexandria database"}, "values": {"plasma_frequency_eV": 6.87, "rms_fermi_velocity_1e5_m_per_s": 7.6, "resistivity_times_mean_free_path_1e-16_ohm_m2": 8.88, "lowest_plasma_frequency_eV": 6.8, "highest_plasma_frequency_eV": 6.91, "resistivity_times_mean_free_path_along_best_axis_1e-16_ohm_m2": 8.78, "resistivity_times_mean_free_path_along_worst_axis_1e-16_ohm_m2": 9.08}, "ground_state": {"method": "r²SCAN", "program": "dft", "energy_above_hull_meV_per_atom": 46, "magnetic_order": "none"}, "notes_on_the_results": {"notes": ["The plasma frequency is 6.91 eV in the ab plane and 6.80 along c, with a root mean square of 6.87. On their own k-mesh, these sums have 0.47 states per eV and atom at the Fermi level.", "The resistivity times λ is 8.78 × 10⁻¹⁶ Ω m² in the ab plane and 9.08 along c, with a harmonic mean of 8.88.", "The remaining notes are on the crystal's structure and ground state.", "Another structure of this formula, one from Alexandria in space group Cmmm, lies 43 meV per atom below the crystal."]}, "run_times": {"this_property": ["r²SCAN single point with band energies, 6 runs (6 atoms, 486 k-points): from 11 s (bands at 101 k-points) to 32 s (bands at 320 k-points) on 4 vCPUs, summing to 2.2 min.", "r²SCAN single point with band energies, 5 runs (6 atoms, 486 k-points): from 6 s (bands at 606 k-points) to 13 s (bands at 1,661 k-points) on 16 vCPUs, summing to 51 s.", "BoltzTraP2, band interpolation and Boltzmann transport, 4 runs (6 atoms, 5 bands): from 10 s (231 irreducible k-points) to 22 s (1,661 irreducible k-points) on 4 vCPUs (Intel Xeon), summing to 53 s.", "BoltzTraP2, band interpolation and Boltzmann transport (6 atoms, 5 bands, 4,446 irreducible k-points): 3.4 min on 32 vCPUs (AMD EPYC).", "Together these used 2.2 vCPU-hours."]}}